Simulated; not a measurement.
{"formula": "SnGeS3", "space_group": "P2_1/c", "property": "electric field gradients and quadrupole couplings", "method": {"name": "r²SCAN+rVV10", "program": "dft", "known_error": "In our tests on 74 crystals, 83 quadrupole couplings of various elements lay typically 10% from the measured ones, and within 25% four times in five, though small ones can be far off."}, "notes": ["The gradients are for atoms at rest. Vzz is the tensor's principal value of largest size. A coupling is the size of eQVzz/h, for the isotope's tabulated quadrupole moment Q (Stone, IAEA, INDC(NDS)-0833, 2021). A site's number counts its element's sites in the structure's order.", "Spin–orbit coupling is left out, which can move the gradients at and beside Sn. In our tests it moved some heavy elements' by next to nothing, and Bi's in Bi₂Se₃ by over half.", "The remaining notes are on the crystal's structure and ground state.", "The gap in r²SCAN+rVV10 is typically 20 to 30% too narrow, by our tests."], "caution": "The crystal's structure or ground state is in some doubt; see the notes after the results.", "structure": {"cell": {"a": 7.313, "b": 10.14, "c": 6.849, "beta": 105.2}, "sites": [["Sn", "4e", 0.1234, 0.0802, 0.2743], ["Ge", "4e", 0.3177, 0.7094, 0.4966], ["S", "4e", 0.0529, 0.6769, 0.9195], ["S", "4e", 0.2224, 0.5055, 0.415], ["S", "4e", 0.4906, 0.2159, 0.6873]], "relaxed_in": "r²SCAN+rVV10", "starting_structure": "a measured one from the Crystallography Open Database"}, "values": {"sites": {"Sn": {"Vzz_1e21_V_per_m2": -13.4, "asymmetry": 0.18}, "Ge": {"Vzz_1e21_V_per_m2": 3.03, "asymmetry": 0.46, "isotope": "73Ge", "quadrupole_coupling_size_MHz": 14.3, "highest_NQR_line_MHz": 2.35}, "S1": {"Vzz_1e21_V_per_m2": 12.3, "asymmetry": 0.38, "Vzz_axis": "towards a neighbouring Ge", "isotope": "33S", "quadrupole_coupling_size_MHz": 20.7, "highest_NQR_line_MHz": 10.6}, "S2": {"Vzz_1e21_V_per_m2": 11.1, "asymmetry": 0.43, "Vzz_axis": "towards a neighbouring Ge", "isotope": "33S", "quadrupole_coupling_size_MHz": 18.7, "highest_NQR_line_MHz": 9.63}, "S3": {"Vzz_1e21_V_per_m2": -17.2, "asymmetry": 0.57, "Vzz_axis": "at 89° to its shortest bond (to Ge)", "isotope": "33S", "quadrupole_coupling_size_MHz": 28.9, "highest_NQR_line_MHz": 15.2}}}, "ground_state": {"method": "r²SCAN+rVV10", "program": "dft", "energy_above_hull_meV_per_atom": 0, "magnetic_order": "none"}, "notes_on_the_results": {"notes": ["By Löwdin's projections, S1's p orbital along the axis of Vzz holds 1.30 electrons, and the two across it 1.64 each on average; S2's p orbital along the axis of Vzz holds 1.31 electrons, and the two across it 1.62 each on average; S3's p orbital along the axis of Vzz holds 1.80 electrons, and the two across it 1.35 each on average. These counts move charge from anions to cations, so they compare only between sites with like neighbours, and to about 0.03 electron. They can explain a change of tens of percent in a gradient, but no smaller one.", "The remaining notes are on the crystal's structure and ground state.", "Learned potentials relaxed some other structures of this formula and put them higher, and DFT didn't calculate them, so one may still be lower."]}, "run_times": {"this_property": ["r²SCAN+rVV10 single point with electric field gradients (20 atoms, 90 k-points): 8 s on 16 vCPUs (AMD EPYC).", "r²SCAN+rVV10 single point (20 atoms, 90 k-points): 31 s on 16 vCPUs (AMD EPYC).", "Together these used 10 vCPU-minutes."]}}